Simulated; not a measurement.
{"formula": "Cu2O", "space_group": "P2_1/m", "property": "relaxed structure and formation energy", "method": {"name": "r²SCAN", "program": "dft", "known_error": "On oxides and halides in our tests, it missed measured formation enthalpies by 0.07 eV per atom and volumes by 1% on average. Its competing phases and elements may have used one too. Put on one zero, their energies agreed within 0.13 meV per atom in nine of ten, but about one magnetic run in fifty ended in another state."}, "notes": ["The hull is built from a list of measured and predicted phases of these elements, in the same method. Most of those were relaxed by a learned potential and then loosely by DFT, which in a few left the potential's cell as it was.", "In our tests the cohesive energies of 22 transition metals missed by 0.4 eV per atom on average, and a compound carries its elements' errors in proportion.", "A label such as Cu1 counts that element's sites, in the structure's order.", "The formation energy is relative to fcc Cu and O₂ molecules.", "r²SCAN binds monovalent Cu in oxides too weakly against divalent Cu and the metal, by about 0.1 eV for each Cu atom in our test against measurement. So it makes Cu₂O unstable against CuO and Cu, though the real one is stable.", "r²SCAN puts Cu's and Ag's filled d levels too high, so such a compound's gap is typically 0.8 to 1.5 eV too narrow, and can close."], "caution": "Some of these results are doubtful; see the notes after them.", "structure": {"cell": {"a": 3.211, "b": 5.191, "c": 4.547, "beta": 99.09}, "sites": [["Cu", "2a", 0, 0, 0], ["Cu", "2d", 0.5, 0, 0.5], ["O", "2e", 0.1433, 0.25, 0.2929]], "relaxed_in": "r²SCAN", "before_relaxation": {"source": "a calculated one from the Open Quantum Materials Database", "space_group": "P2_1", "cell": {"a": 3.164, "b": 5.048, "c": 4.721, "beta": 102.87}, "sites": [["Cu", "2a", 0.0216, 0, 0.0194], ["Cu", "2a", 0.4032, 0.4305, 0.501], ["O", "2a", 0.0959, 0.7309, 0.2989]]}}, "values": {"formation_energy_eV_per_atom": -0.352, "energy_above_hull_meV_per_atom": 162, "cohesive_energy_eV_per_atom": 3.89, "band_gap_eV": 0.0, "states_at_fermi_level_per_eV_per_atom": 0.014, "unenhanced_sommerfeld_coefficient_mJ_per_K2_per_mol_of_atoms": 0.03, "density_g_per_cm3": 6.35, "volume_Å3_per_atom": 12.47, "magnetic_order": "none", "dimensions_of_bonding": 3, "is_polar": false, "nearest_neighbours_Å": {"Cu–O": 1.86}, "neighbours": {"Cu1": "2 O at 1.86 Å (180° apart) and 4 Cu (2 at 2.57 and 2 at 2.60 Å)", "Cu2": "2 O at 1.88 Å (180° apart) and 4 Cu (2 at 2.57 and 2 at 2.60 Å)", "O": "4 Cu (2 at 1.86 and 2 at 1.88 Å)"}, "lowest_mixture_of_other_formulas": [{"formula": "CuO", "space_group": "C2/c", "share_of_atoms": 0.667, "formation_energy_eV_per_atom": -0.771, "structure_is_from": "the Materials Project"}, {"formula": "Cu", "share_of_atoms": 0.333}], "energy_above_that_mixture_meV_per_atom": 162}, "measured": ["Measured on Cu2O (cuprite, simple cubic, Pn-3m): band gap 2.12 eV (300 K, time-resolved two-photon photoemission).", "Measured on Cu2O (Pn-3m): band gap 2.1 eV (298 K).", "Measured on Cu2O (phase not stated): band gap 2.1 eV (298 K, from conductivity slope or optical absorption edge, not stated which).", "Measured on Cu2O (Pn-3m): cohesive energy 3.7721 eV per atom (0 K).", "Measured on Cu2O (Pn-3m): cohesive energy 3.7809 eV per atom (298.15 K, atomisation enthalpy at 298 K).", "Measured on Cu2O (Pn-3m): cohesive energy 3.8 eV per atom (heat of atomization of crystalline solid).", "Measured on Cu2O (Pn-3m): density 6 g/cm³ (293 to 298 K).", "Measured on Cu2O (cuprite, Pn-3m): density 6.15 g/cm³ (298 K, calculated from X-ray cell).", "Measured on Cu2O (cuprite, Pn-3m): formation enthalpy -40.3 kcal/mol, or -0.583 eV/atom (298 K).", "Measured on Cu2O (cuprite, Pn-3m): formation enthalpy -168.6 kJ/mol (298 K).", "Measured on Cu2O (cubic, Pn-3m): formation enthalpy -0.5825 eV/atom.", "Measured on Cu2O (Pn-3m): volume 12.96 Å³/atom (diffraction).", "Measured on Cu2O (Pn-3m): volume 12.97 Å³/atom (diffraction)."], "notes_on_the_results": {"notes": ["DFT reaches this structure both by itself and after a learned potential has taken the relaxation's first steps. No distortion of lower symmetry was looked for, except any that an order of spins or orbitals brings, so the crystal may be unstable against one.", "The states at the Fermi level are averaged over about 0.1 eV. The mesh of k-points doesn't resolve so few, so they and the Sommerfeld coefficient are only rough.", "The crystal's relaxation began in space group P2_1 with 6 atoms in the primitive cell, and ended within 0.03 Å of the higher symmetry of space group P2_1/m.", "The strongest bonds, judged by their lengths, form layers, but the longer bonds between those add up to enough for the network to count as three-dimensional. They wouldn't if all were about 0.1 Å longer, so calling it three-dimensional says little about how firmly the layers hold.", "Another structure of this formula, a measured one (COD 9007497) in space group Pn-3m, lies 136 meV per atom below the crystal. That structure has a formation energy of −0.487 eV per atom and 12.7 Å³ per atom, and is listed with 6 atoms in its primitive cell. On its own mesh of k-points, that structure's gap is 0.8 eV in r²SCAN (a full calculation, which looks between those k-points, may find it up to 1 eV narrower, or closed).", "No lower state came from starting with parallel spins.", "It has no gap, as the valence and conduction bands overlap, by at least 0.28 eV."]}, "run_times": {"relaxation_and_ground_state": ["The learned potential PET-MAD, first guess at the structure, which DFT may not use (6 atoms): 13 s on 4 vCPUs (Intel Xeon).", "r²SCAN single point, 5 runs (6 atoms): from 10 s (420 k-points, light settings) to 18 s (420 k-points, spin-polarised, light settings) on 4 vCPUs (AMD EPYC), summing to 67 s.", "r²SCAN relaxation, 2 runs (6 atoms): 12 s (504 k-points, 9 steps) and 27 s (1,200 k-points, 5 steps) on 16 vCPUs (AMD EPYC).", "r²SCAN relaxation (6 atoms, 216 k-points, 7 steps): 22 s on 4 vCPUs (AMD EPYC).", "r²SCAN single point with band energies, 3 runs (6 atoms, 560 k-points): from 14 s (bands at 811 k-points) to 45 s (bands at 1,390 k-points) on 16 vCPUs, summing to 89 s.", "r²SCAN single point with band energies, 2 runs (6 atoms, 560 k-points): 11 s (bands at 20 k-points) and 15 s (bands at 8 k-points) on 4 vCPUs (AMD EPYC).", "Together these used 43 vCPU-minutes."]}}